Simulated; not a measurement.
{"formula": "Sr2CaO3", "space_group": "P-3m1", "property": "surface energy and band edges", "of": {"face": "(1 0 -1 1)", "termination": "half a plane of Ca, with O at 0.52 Å beneath it as cut"}, "method": {"name": "r²SCAN on a slab, with HSE06 for the band edges that are marked so", "program": "dft", "known_error": "In our tests on ten faces, ionisation energies were on average 0.4 eV off in HSE06 and 0.8 in r²SCAN, and up to 1.1 and 1.7 too low (MgO), and seven faces' affinities 0.3 and 0.4 eV off on average, and up to 0.9 and 1.2; the surface energy is untested."}, "notes": ["The band edges are the crystal's own, and leave out the face's states in the gap.", "The cut leaves half of one plane on each side, and a face that ends in a whole plane can have very different values.", "The cut breaks 12.1 Sr–O (2.55 Å) and 9.1 Ca–O (2.46 Å) bonds per nm², for the two new faces together.", "The slab is bare and stoichiometric. A learned potential (PET-OMat) chose its cut and starting positions, from which r²SCAN relaxed it, with its middle held. A reconstruction may have been missed.", "The remaining notes are on the crystal's structure and ground state.", "The gap in r²SCAN is typically 20 to 30% too narrow, by our tests."], "caution": "Some of these results are doubtful; see the notes after them.", "structure": {"cell": {"a": 3.561, "c": 8.746}, "sites": [["Sr", "2d", "1/3", "2/3", 0.327], ["Ca", "1a", 0, 0, 0], ["O", "1b", 0, 0, 0.5], ["O", "2d", "1/3", "2/3", 0.8459]], "relaxed_in": "r²SCAN", "starting_structure": "a calculated one from the Open Quantum Materials Database", "slab": {"atoms": 84, "thickness_A": 20.4, "surface_cell": {"a": 7.12, "b": 9.44, "gamma": 79.1}}}, "values": {"surface_energy_J_per_m2": 1.03, "ionisation_energy_eV": 3.46, "electron_affinity_eV": -0.39, "ionisation_energy_hse06_eV": 4.05, "electron_affinity_hse06_eV": -0.82, "gap_at_face_eV": 2.44, "filled_surface_states_above_valence_top_eV": 0.12, "empty_surface_states_below_conduction_bottom_eV": 1.28, "tensile_surface_stress_averaged_over_directions_N_per_m": 0.1, "outer_atoms_move_out_from_slab_middle_A": {"Ca": -0.29}}, "ground_state": {"method": "r²SCAN", "program": "dft", "energy_above_hull_meV_per_atom": 25, "magnetic_order": "none"}, "notes_on_the_results": {"notes": ["The lowest of the face's empty states lies only 0.89 eV under the vacuum level, and so may reach well outside the face.", "Another cut of this face gives 0.98 J/m², as the mean of its two sides."]}, "run_times": {"this_property": ["The learned potential PET-OMat, first guess at the structure, which DFT may not use (6 atoms): 15 s on 4 vCPUs (AMD EPYC).", "The learned potential PET-OMat, screening and relaxations of candidate slabs, 3 runs (at most 128 atoms): from 31 s (1 face) to 5.7 min (14 faces) on 16 vCPUs, summing to 8.0 min.", "r²SCAN relaxation in a fixed cell, 8 runs (cell with vacuum): from 17 s (30 atoms, 10 k-points, 4 steps) to 77 s (90 atoms, 4 k-points, 5 steps) on 16 vCPUs (AMD EPYC), summing to 6.1 min.", "r²SCAN single point, 5 runs: from 8 s (6 atoms, 120 k-points) to 34 s (30 atoms, 12 k-points, cell with vacuum) on 4 vCPUs (AMD EPYC), summing to 94 s.", "r²SCAN single point, 11 runs (cell with vacuum): from 20 s (42 atoms, 12 k-points) to 92 s (84 atoms, 9 k-points) on 16 vCPUs (AMD EPYC), summing to 8.0 min.", "r²SCAN single point with band energies, 4 runs (cell with vacuum): from 36 s (42 atoms, 12 k-points, bands at 23 k-points) to 2.8 min (84 atoms, 9 k-points, bands at 17 k-points) on 16 vCPUs (AMD EPYC), summing to 6.5 min.", "r²SCAN single point with band energies, 2 runs (6 atoms, bands at 1 k-point): 5 s (81 k-points) and 5 s (72 k-points) on 4 vCPUs (AMD EPYC).", "HSE06 single point with band energies (6 atoms, 81 k-points, bands at 1 k-point): 8 s on 16 vCPUs (AMD EPYC).", "HSE06 single point, 4 runs (cell with vacuum): from 5.0 min (30 atoms, 8 k-points) to 91 min (60 atoms, 4 k-points) on 16 vCPUs (AMD EPYC), summing to 3.0 h.", "Together these used 56 vCPU-hours.", "These runs were for 4 cuts of its faces together."]}}